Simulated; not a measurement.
{"formula": "AgZn2AlO4", "space_group": "I-42m", "property": "band gap under pressure", "method": {"name": "r²SCAN, from cells of slightly less and more volume with the shape and atoms relaxed, at 0 K", "program": "dft", "known_error": "In our tests of r²SCAN on nine mostly stiff crystals without moments, the gap's dE/d ln V was on average 1.0 eV from the measured one and its dE/dP 7 meV per GPa, though a soft crystal's error per GPa can be many times that."}, "notes": ["The remaining notes are on the crystal's structure and ground state.", "r²SCAN puts Cu's and Ag's filled d levels too high, so such a compound's gap is typically 0.8 to 1.5 eV too narrow, and can close."], "structure": {"cell": {"a": 4.816, "c": 8.355}, "sites": [["Ag", "2a", 0, 0, 0], ["Zn", "4d", 0, 0.5, 0.25], ["Al", "2b", 0, 0, 0.5], ["O", "8i", 0.2025, 0.2025, 0.3679]], "relaxed_in": "r²SCAN", "starting_structure": "a calculated one from the Alexandria database"}, "values": {"gap_slope_with_pressure_meV_per_GPa": 10.3, "gap_slope_with_log_volume_eV": -1.41, "least_direct_gap_slope_with_log_volume_eV": -2.28, "hydrostatic_bulk_modulus_GPa": 137}, "ground_state": {"method": "r²SCAN", "program": "dft", "energy_above_hull_meV_per_atom": 91, "band_gap_eV": 0.77, "magnetic_order": "none"}, "notes_on_the_results": {"notes": ["With 2% less and more volume (steps of 0.02 in ln V), and the shape and atoms relaxed, the pressure changes by +2.83 and −2.65 GPa, which is a bulk modulus of 137 GPa. Each 1% of volume changes a by 0.16% and c by 0.69%.", "The r²SCAN gap changes by +28 meV when squeezed and by −28 meV when stretched, so dE/d ln V is −1.41 eV and dE/dP is 10.3 meV per GPa.", "The least direct gap changes by +47 meV when squeezed and by −45 meV when stretched, so its dE/d ln V is −2.28 eV and its dE/dP is 16.7 meV per GPa."]}, "run_times": {"this_property": ["r²SCAN relaxation in a fixed cell, 7 runs (8 atoms, 432 k-points): from 9 s (1 step) to 23 s (3 steps) on 4 vCPUs (AMD EPYC), summing to 94 s.", "r²SCAN single point with band energies, 3 runs (8 atoms, 245 k-points, bands at 44 k-points): 10 to 12 s each on 4 vCPUs (AMD EPYC), summing to 33 s.", "Together these used 8.5 vCPU-minutes."]}}